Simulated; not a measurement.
{"formula": "Sr2AuAl", "space_group": "P2_1/m", "property": "relaxed structure and formation energy", "method": {"name": "r²SCAN", "program": "our DFT code", "known_error": "On alloys and other crystals with few anions or none in our tests, it missed measured formation enthalpies by 0.05 eV per atom and volumes by 1.5% on average. Its competing phases and elements may have used any of our builds. Put on one zero, their energies agreed within 0.13 meV per atom in nine of ten, but about one magnetic run in fifty ended in another state."}, "notes": ["A learned potential took the relaxation's first steps, and DFT finished it. No distortion of lower symmetry was looked for, except any that an order of spins or orbitals brings, so the crystal may be unstable against one.", "The values with spin–orbit coupling rest on a further run, with no atom moved. All the others leave it out. In our tests on six compounds, our DFT code and VASP differed by 0.01 eV per atom on average in the coupling's effect on the formation energy.", "The hull is built from a list of measured and predicted phases of these elements, in the same method. Most of those were relaxed by a learned potential and then loosely by DFT, which in a few left the potential's cell as it was.", "In our tests the cohesive energies of 22 transition metals missed by 0.4 eV per atom on average, and a compound carries its elements' errors in proportion.", "The states at the Fermi level are averaged over about 0.1 eV.", "A label such as Sr1 counts that element's sites, in the structure's order.", "The formation energy is relative to fcc Sr (ferromagnetic in r²SCAN, unlike the real metal; the moments lower that metal by about 8 meV per Sr atom), fcc Au and fcc Al.", "Our list of phases has no other structure of this formula, so none was compared."], "structure": {"cell": {"a": 6.151, "b": 4.514, "c": 9.345, "beta": 102.56}, "sites": [["Sr", "2e", 0.2124, 0.25, 0.4268], ["Sr", "2e", 0.7225, 0.25, 0.9268], ["Au", "2e", 0.1673, 0.25, 0.7772], ["Al", "2e", 0.6716, 0.25, 0.2736]], "relaxed_in": "r²SCAN", "before_relaxation": {"source": "a calculated one from the Alexandria database", "space_group": "P2_1/m", "cell": {"a": 6.177, "b": 4.592, "c": 9.277, "beta": 103.88}, "sites": [["Sr", "2e", 0.2138, 0.25, 0.428], ["Sr", "2e", 0.722, 0.25, 0.9266], ["Au", "2e", 0.171, 0.25, 0.7781], ["Al", "2e", 0.6684, 0.25, 0.2749]]}}, "values": {"formation_energy_eV_per_atom": -0.509, "energy_above_hull_meV_per_atom": 40, "cohesive_energy_eV_per_atom": 3.16, "band_gap_eV": 0.0, "states_at_fermi_level_per_eV_per_atom": 0.64, "unenhanced_sommerfeld_coefficient_mJ_per_K2_per_mol_of_atoms": 1.5, "density_g_per_cm3": 5.23, "volume_Å3_per_atom": 31.66, "magnetic_order": "none", "formation_energy_with_spin_orbit_eV_per_atom": -0.523, "band_gap_with_spin_orbit_eV": 0.0, "states_at_fermi_level_with_spin_orbit_per_eV_per_atom": 0.66, "dimensions_of_bonding": 3, "is_polar": false, "nearest_neighbours_Å": {"Au–Al": 2.55, "Sr–Al": 3.32}, "neighbours": {"Sr1": "4 Al (1 at 3.32, 1 at 3.43 and 2 at 3.55 Å), 3 Au (1 at 3.35 and 2 at 3.50 Å) and 6 Sr (2 at 3.92, 2 at 4.09 and 2 at 4.17 Å)", "Sr2": "3 Al (1 at 3.32 and 2 at 3.54 Å), 4 Au (1 at 3.33, 1 at 3.40 and 2 at 3.52 Å) and 6 Sr (2 at 4.01, 2 at 4.07 and 2 at 4.09 Å)", "Au": "2 Al at 2.55 Å (124° apart) and 7 Sr at 3.33 to 3.52 Å", "Al": "2 Au at 2.55 Å (124° apart) and 7 Sr at 3.32 to 3.55 Å"}, "lowest_mixture_of_other_formulas": [{"formula": "Sr3Au2", "space_group": "R-3", "share_of_atoms": 0.521, "formation_energy_eV_per_atom": -0.693, "structure_is_from": "the Materials Project"}, {"formula": "Sr7Al10", "space_group": "R-3m", "share_of_atoms": 0.354, "formation_energy_eV_per_atom": -0.29, "structure_is_by_analogy": true}, {"formula": "SrAuAl", "space_group": "P2_13", "share_of_atoms": 0.125, "formation_energy_eV_per_atom": -0.682, "structure_is_from": "Alexandria"}], "energy_above_that_mixture_meV_per_atom": 40}, "notes_on_the_results": {"notes": ["No moments survive from a start with parallel spins."]}, "run_times": {"relaxation_and_ground_state": ["The learned potential PET-MAD, first guess at the structure, which DFT may not use (8 atoms): 15 s on 4 vCPUs (AMD EPYC).", "Our DFT code, r²SCAN single point, 3 runs (8 atoms): from 11 s (120 k-points, light settings) to 29 s (120 k-points, spin-polarised, light settings) on 4 vCPUs (AMD EPYC), summing to 56 s.", "Our DFT code, r²SCAN single point (8 atoms, 336 k-points): 9 s on 16 vCPUs (AMD EPYC).", "Our DFT code, r²SCAN relaxation (8 atoms, 168 k-points, 8 steps): 15 s on 16 vCPUs (AMD EPYC).", "Our DFT code, r²SCAN single point with band energies (8 atoms, 200 k-points, bands at 272 k-points): 12 s on 16 vCPUs (AMD EPYC).", "Our DFT code, r²SCAN single point with density of states (8 atoms, 80 k-points, 640-point k-mesh for the density of states): 9 s on 16 vCPUs (AMD EPYC).", "Our DFT code, r²SCAN+SOC single point with density of states (8 atoms, 80 k-points, 640-point k-mesh for the density of states): 24 s on 16 vCPUs (AMD EPYC).", "Together these used 23 vCPU-minutes."]}}